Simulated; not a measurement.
{"formula": "CaMgB2O5", "space_group": "P2_1/c", "property": "electric field gradients and quadrupole couplings", "method": {"name": "r²SCAN", "program": "dft", "known_error": "In our tests on 74 crystals, 83 quadrupole couplings of various elements lay typically 10% from the measured ones, and within 25% four times in five, though small ones can be far off."}, "notes": ["The gradients are for atoms at rest. Vzz is the tensor's principal value of largest size. A coupling is the size of eQVzz/h, for the isotope's tabulated quadrupole moment Q (Stone, IAEA, INDC(NDS)-0833, 2021). A site's number counts its element's sites in the structure's order.", "The remaining notes are on the crystal's structure and ground state.", "The gap in r²SCAN is typically 20 to 30% too narrow, by our tests."], "caution": "Some of these results are doubtful; see the notes after them.", "structure": {"cell": {"a": 12.314, "b": 11.057, "c": 5.485, "beta": 101.57}, "sites": [["Ca", "4e", 0.0904, 0.127, 0.1541], ["Ca", "4e", 0.4067, 0.6185, 0.3708], ["Mg", "4e", 0.2376, 0.6277, 0.748], ["Mg", "4e", 0.2638, 0.1275, 0.7539], ["B", "4e", 0.011, 0.6199, 0.8525], ["B", "4e", 0.174, 0.6246, 0.2019], ["B", "4e", 0.3271, 0.1171, 0.2894], ["B", "4e", 0.4909, 0.1243, 0.6267], ["O", "4e", 0.0582, 0.6287, 0.1098], ["O", "4e", 0.07, 0.5827, 0.6836], ["O", "4e", 0.0957, 0.1578, 0.7143], ["O", "4e", 0.2186, 0.6984, 0.394], ["O", "4e", 0.2394, 0.5495, 0.0966], ["O", "4e", 0.2689, 0.1964, 0.4038], ["O", "4e", 0.2741, 0.0442, 0.1017], ["O", "4e", 0.4044, 0.6684, 0.8157], ["O", "4e", 0.4328, 0.094, 0.8032], ["O", "4e", 0.4428, 0.1106, 0.37]], "relaxed_in": "r²SCAN", "starting_structure": "a measured one from the Crystallography Open Database"}, "values": {"sites": {"Ca1": {"Vzz_1e21_V_per_m2": -2.58, "asymmetry": 0.71, "isotope": "43Ca", "quadrupole_coupling_size_MHz": 2.55, "highest_NQR_line_MHz": 0.518}, "Ca2": {"Vzz_1e21_V_per_m2": 3.19, "asymmetry": 0.26, "isotope": "43Ca", "quadrupole_coupling_size_MHz": 3.15, "highest_NQR_line_MHz": 0.67}, "Mg1": {"Vzz_1e21_V_per_m2": 0.73, "asymmetry": 0.65, "isotope": "25Mg", "quadrupole_coupling_size_MHz": 3.51, "highest_NQR_line_MHz": 0.985}, "Mg2": {"Vzz_1e21_V_per_m2": 0.64, "asymmetry": 0.74, "isotope": "25Mg", "quadrupole_coupling_size_MHz": 3.08, "highest_NQR_line_MHz": 0.852}, "B1": {"Vzz_1e21_V_per_m2": 2.65, "asymmetry": 0.45, "Vzz_axis": "at 89° to its shortest bond (to O)", "isotope": "11B", "quadrupole_coupling_size_MHz": 2.6, "highest_NQR_line_MHz": 1.34}, "B2": {"Vzz_1e21_V_per_m2": 2.93, "asymmetry": 0.36, "Vzz_axis": "at 89° to its shortest bond (to O)", "isotope": "11B", "quadrupole_coupling_size_MHz": 2.87, "highest_NQR_line_MHz": 1.47}, "B3": {"Vzz_1e21_V_per_m2": 2.93, "asymmetry": 0.31, "Vzz_axis": "at 88° to its shortest bond (to O)", "isotope": "11B", "quadrupole_coupling_size_MHz": 2.88, "highest_NQR_line_MHz": 1.46}, "B4": {"Vzz_1e21_V_per_m2": 2.7, "asymmetry": 0.45, "Vzz_axis": "at 88° to its shortest bond (to O)", "isotope": "11B", "quadrupole_coupling_size_MHz": 2.65, "highest_NQR_line_MHz": 1.37}, "O1": {"Vzz_1e21_V_per_m2": 7.79, "asymmetry": 0.7, "isotope": "17O", "quadrupole_coupling_size_MHz": 4.82, "highest_NQR_line_MHz": 1.34}, "O2": {"Vzz_1e21_V_per_m2": -5.46, "asymmetry": 0.85, "isotope": "17O", "quadrupole_coupling_size_MHz": 3.38, "highest_NQR_line_MHz": 0.918}, "O3": {"Vzz_1e21_V_per_m2": -5.17, "asymmetry": 0.86, "isotope": "17O", "quadrupole_coupling_size_MHz": 3.2, "highest_NQR_line_MHz": 0.865}, "O4": {"Vzz_1e21_V_per_m2": -6.74, "asymmetry": 0.49, "isotope": "17O", "quadrupole_coupling_size_MHz": 4.17, "highest_NQR_line_MHz": 1.2}, "O5": {"Vzz_1e21_V_per_m2": -7.01, "asymmetry": 0.46, "isotope": "17O", "quadrupole_coupling_size_MHz": 4.34, "highest_NQR_line_MHz": 1.25}, "O6": {"Vzz_1e21_V_per_m2": -6.61, "asymmetry": 0.46, "isotope": "17O", "quadrupole_coupling_size_MHz": 4.09, "highest_NQR_line_MHz": 1.18}, "O7": {"Vzz_1e21_V_per_m2": -6.36, "asymmetry": 0.54, "isotope": "17O", "quadrupole_coupling_size_MHz": 3.94, "highest_NQR_line_MHz": 1.12}, "O8": {"Vzz_1e21_V_per_m2": -5.5, "asymmetry": 0.83, "isotope": "17O", "quadrupole_coupling_size_MHz": 3.41, "highest_NQR_line_MHz": 0.926}, "O9": {"Vzz_1e21_V_per_m2": -5.41, "asymmetry": 0.79, "isotope": "17O", "quadrupole_coupling_size_MHz": 3.35, "highest_NQR_line_MHz": 0.917}, "O10": {"Vzz_1e21_V_per_m2": 8.05, "asymmetry": 0.37, "isotope": "17O", "quadrupole_coupling_size_MHz": 4.98, "highest_NQR_line_MHz": 1.46}}}, "ground_state": {"method": "r²SCAN", "program": "dft", "energy_above_hull_meV_per_atom": 0, "magnetic_order": "none"}, "notes_on_the_results": {"notes": ["By Löwdin's projections, B2's p orbital along the axis of Vzz holds 0.52 electrons, and the two across it 0.64 each on average; B3's p orbital along the axis of Vzz holds 0.52 electrons, and the two across it 0.64 each on average; B4's p orbital along the axis of Vzz holds 0.53 electrons, and the two across it 0.64 each on average. These counts move charge from anions to cations, so they compare only between sites with like neighbours, and to about 0.03 electron. In our tests an imbalance of under 0.2 electron followed the gradient poorly.", "Where the asymmetry is near 1, Vzz's sign and axis say little."]}, "run_times": {"this_property": ["r²SCAN single point with electric field gradients (72 atoms, 56 k-points): 44 s on 16 vCPUs (AMD EPYC).", "r²SCAN single point (72 atoms, 56 k-points): 53 s on 16 vCPUs (AMD EPYC).", "Together these used 26 vCPU-minutes."]}}